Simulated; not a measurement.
{"formula": "Sr3Sc2O6", "space_group": "I4/mmm", "property": "point defect", "of": {"defect": "interstitial H"}, "method": {"name": "DD-RSH-CAM supercell at one k-point, with the atoms held where r²SCAN left them after a search in PBEsol, and corrected for its size", "program": "VASP 6.6.1, with our DFT code for the band gap and the permittivities, and pydefect 0.10.1 for the correction", "known_error": "Hydrogen's levels were 0.13 eV from measured ones on average in eight semiconductors, though in wide gaps it came out deep where a shallow state is also seen."}, "notes": ["Charges from +1 to −1 were calculated, in a supercell of 99 atoms whose images lie 12.2 Å apart. There, at one mean-value k-point, away from Γ, VASP relaxed eleven defect structures with PBEsol, and then, with r²SCAN, the best at each charge that the defect held. A relaxation stops, often at its first step in the second functional, once it is predicted to gain under 4 meV more in the first or 8 meV in the second, and that gain is counted. One that runs out of steps may have up to 50 meV left. The size correction (after Kumagai and Oba) uses a static permittivity of 14 to 30 by axis.", "Only its likeliest places were calculated, so a lower one may have been missed. Only the nearest neighbours are listed, so longer bonds may be left out.", "In our tests on nine oxides of Zn, Cd or main-group metals, DD-RSH-CAM's gap was always wider than the measured one, by 0.7 eV on average. So this gap may be too wide, and levels may lie nearer one edge or both than is given.", "The remaining notes are on the crystal's structure and ground state.", "The gap in r²SCAN is typically 20 to 30% too narrow, by our tests."], "structure": {"cell": {"a": 4.056, "c": 20.066}, "sites": [["Sr", "2a", 0, 0, 0], ["Sr", "4e", 0, 0, 0.1811], ["Sc", "4e", 0, 0, 0.3986], ["O", "4e", 0, 0, 0.3013], ["O", "8g", 0, 0.5, 0.0826]], "relaxed_in": "r²SCAN", "starting_structure": "a calculated one, made by putting other elements into a structure from the Materials Project or the Crystallography Open Database and relaxing it with the learned potential PET-OMat"}, "values": {"host_band_gap_eV": 5.51, "stable_charges": [1, -1], "transition_levels": [{"charges": "+1/-1", "above_valence_band_eV": 3.56, "below_conduction_band_eV": 1.95}]}, "ground_state": {"method": "r²SCAN", "program": "our DFT code", "energy_above_hull_meV_per_atom": 35, "magnetic_order": "none"}, "notes_on_the_results": {"notes": ["VASP then ran DD-RSH-CAM on three of the defect's structures and on the perfect cell, with the atoms held. Those are the states that were stable in r²SCAN or might become so, and the hybrid hasn't tested any other charge. The valence-band top is the perfect cell's highest level, moved by r²SCAN's step from its k-point to the true top, and the gap of 5.5 eV is DD-RSH-CAM's by our DFT code. DD-RSH-CAM's share of exact exchange falls from 100% at short range to 27% at long range, which is the inverse of the crystal's electronic permittivity, and is half way between at 0.3 Å.", "As the Fermi level rises through the gap, the defect's charge goes from +1 to −1. (+1/−1) lies 3.56 eV above the valence-band top and 1.95 eV below the conduction-band bottom. It takes more than one electron at once (negative U), and there the charge 0 lies 1.17 eV higher.", "Counting from the valence-band top, the study from r²SCAN's energies, in HSE06's gap of 4.0 eV, has (+1/−1) at 2.26 eV. That puts (+1/−1) 1.79 eV below HSE06's conduction-band bottom.", "At a charge of +1, it has 1 O at 1.01 Å, and 2 O atoms have moved 0.7 to 0.9 Å off their sites. At a charge of −1, it has 2 Sc at 1.95 to 2.00 Å."]}, "run_times": {"this_property": ["Our DFT code, r²SCAN DFPT permittivity and Born charges with their ground state (11 atoms, 64 k-points, further k-points of its own for the field's response): 16 s on 4 vCPUs (AMD EPYC).", "Our DFT code, RPA@r²SCAN dielectric matrix at one q-point with its ground state (11 atoms, 9 k-points, 689 empty bands, 150 eV screening cutoff): 10 s on 16 vCPUs (AMD EPYC).", "Our DFT code, DD-RSH-CAM single point (11 atoms, 49 k-points): 17 s on 16 vCPUs (AMD EPYC).", "Our DFT code, DD-RSH-CAM's screened stand-in single point with band energies (11 atoms, 49 k-points, bands at 2 k-points): 41 s on 16 vCPUs (AMD EPYC).", "Our DFT code, r²SCAN single point (11 atoms, 64 k-points): 7 s on 4 vCPUs (AMD EPYC).", "Our DFT code, HSE06 single point with band energies (11 atoms, 49 k-points, bands at 2 k-points): 30 s on 16 vCPUs (AMD EPYC).", "Our DFT code, r²SCAN single point with band energies (11 atoms, 147 k-points, bands at 4 k-points): 10 s on 4 vCPUs (AMD EPYC).", "Our DFT code, r²SCAN DFPT Γ-point phonons, permittivity and Born charges with their ground state (11 atoms, 64 k-points, further k-points of its own for the field's response): 15 s on 16 vCPUs (AMD EPYC).", "pydefect, finite-size charge corrections, 17 runs: 2 to 3 s each on 4 vCPUs, summing to 40 s.", "Its runs, timed or not, include those on the perfect crystal, and the semilocal search for the defect's structures."]}}